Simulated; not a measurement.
{"title": "PH₂* + H* → PH* + H₂(g), at neighbouring atoms of two dimers in one row (Si–PH₂ and Si–H) on otherwise H-covered Si(001)-2×1", "sort": "elimination from an adsorbed fragment", "process": "epitaxy on Si from the vapour, or its doping, pretreatment or contamination", "equation": "PH₂* + H* → PH* + H₂(g)", "surface": "H-covered Si(001)-2×1: rows of dimers, eight to a cell. Each dangling bond bears H, except at the reacting site. The site is neighbouring atoms of two dimers in one row (Si and Si), of which the first bears PH₂ and the second H. In the equation, * marks a group on the surface.", "series": [{"series": "elimination from an adsorbed fragment, as the reaction changes (crystal: Si; face: (001)-2×1; cover of the other sites: H; site: neighbouring atoms of two dimers in one row)", "what_changes": "the reaction", "here": "PH₂* + H* → PH* + H₂(g), at neighbouring atoms of two dimers in one row (Si–PH₂ and Si–H)"}, {"series": "elimination from an adsorbed fragment, as the site changes (reaction: PH₂* + H* → PH* + H₂(g); crystal: Si; face: (001)-2×1; cover of the other sites: H)", "what_changes": "the site", "here": "at neighbouring atoms of two dimers in one row (Si–PH₂ and Si–H)"}, {"series": "elimination from an adsorbed fragment, as the crystal changes (reaction: PH₂* + H* → PH* + H₂(g); face: (001)-2×1; cover of the other sites: H; site: neighbouring atoms of two dimers in one row)", "what_changes": "the crystal", "here": "Si, at neighbouring atoms of two dimers in one row (Si–PH₂ and Si–H)"}, {"series": "elimination from an adsorbed fragment, as the site's atoms change (reaction: PH₂* + H* → PH* + H₂(g); crystal: Si; face: (001)-2×1; cover of the other sites: H; site: neighbouring atoms of two dimers in one row)", "what_changes": "the site's atoms", "here": "at neighbouring atoms of two dimers in one row (Si–PH₂ and Si–H)"}], "method": {"slab": "The slab has 7 atomic layers, and was built at the bulk's r²SCAN+rVV10 lattice constants. Its lowest two layers are held, as is the underside's ending of H. The top's reconstruction and cover were chosen, and weren't tested against others. For this record DFT relaxed all but the 64 held atoms of the slab's 162 (Si₁₁₂PH₄₉), in a periodic cell of 15.37 by 15.37 Å at 90° (2.36 nm²) that is 25 Å high.", "dft": "Plane-wave PAW DFT in our DFT code, with a cutoff of 510 eV (around which the plane waves fade out), the single k-point (0.25, 0.25), Gaussian smearing of 0.02 eV and a dipole correction. Each gas is one molecule in a box, at the same cutoff. Structures were converged on r²SCAN+rVV10's own forces, to 0.03 eV/Å unless a doubt says otherwise, by our optimiser, in which a learned potential only chooses the next point. Each energy is then a single point with a search for lower electronic states, magnetic ones included. The values in HSE06-D3(BJ), rev-vdW-DF2 and RPBE are such single points on r²SCAN+rVV10's structures, and not those methods' own minima or saddles. RPBE has no dispersion term, so can put a state that dispersion binds, as it does a large adsorbed molecule, far too high.", "search": "Paths were searched with the potential PET-MAD (PET-MAD-S 1.6, learned from r²SCAN without spin), with D3(BJ) added. From 4 choices of reacting atoms it relaxed 97 poses with the bonds half made, tried to climb from 5 of them to saddles, and drove the bonds from 10 other starts, and found 13 paths, repeats included. The choices were of these sorts: the group's H leaves with the other site's H; the group's H leaves with the other site's H, and its P atom bonds to that site. 3 of the lowest paths were then tried in DFT. The record gives one that runs downhill from the gas if there is one, and otherwise the lowest, preferring those without side reactions. Each saddle has a negative curvature in DFT, and was followed down on both sides. A lower path, or another reaction altogether, may exist.", "clusters": "A value “on a cluster” is the slab's in HSE06-D3(BJ), plus the named method's less HSE06-D3(BJ)'s on H13PSi5, which is cut from each structure around the reacting atoms, with H on its 9 cut bonds. A gas is its own cluster. Those runs are our DFT code's, all-electron and scalar-relativistic, with the functionals in x2c-TZVPPall with added diffuse functions, and with no counterpoise correction. CCSD(T) is on restricted Hartree–Fock orbitals, with a frozen core and frozen natural orbitals, in x2c-TZVPPall, and MP2 adds the step to x2c-QZVPPall with diffuse functions, without extrapolating. Whatever the cluster leaves out, such as most of a molecule's binding by dispersion, stays the hybrid's. As a test of the cut, the change from r²SCAN+rVV10 to HSE06-D3(BJ) in the reaction energy differs by 0.04 eV between cluster and slab, or 3% of that value.", "zero_point_terms": "They are harmonic, from the vibrations of 10 atoms at and around the reacting bonds, with all the others held. Each is for r²SCAN+rVV10's own states, and needn't suit a method whose value is between others."}, "known_errors": ["This sort of step hasn't been checked against measurements. Where 17 of our saddles' energies from the gas were set against experiments, mostly for small molecules on silicon and metals, r²SCAN+rVV10 was off by 0.38 eV on average (70% of their mean size), and too low in 16. On the same structures the error was 0.30 eV (55%) in rev-vdW-DF2, 0.28 eV (51%) in RPBE.", "In 94 random steps of this kind, a second search with two to four times the tries found a path more than 0.1 eV lower, or one with no barrier, in 6, where barriers averaged 1.0 eV. Six slower ones hadn't ended, and neither search can find a mechanism that wasn't among its routes.", "On our structures, mostly of non-metals, VASP's single points repeated 133 of r²SCAN+rVV10's barriers to 0.008 eV on average (1% of their mean size), and 159 reaction energies to 0.012 eV (1%). A finer k-mesh moved such values by under 0.01 eV on average (under 1%), and by 0.17 eV at most.", "Energies are electronic ones, extrapolated to no smearing, with no zero-point, thermal or entropy terms and no spin–orbit coupling. They hold for this slab and coverage, and the slab's size wasn't varied for this case."], "reacting_bonds": {"site_and_mechanism": "the group's H leaves with the other site's H, and its P atom bonds to that site", "bonds_to_form": ["H161–H159", "P160–Si15"], "bonds_to_break": ["P160–H161", "Si15–H159"]}, "outcome": "Two saddles were found on the path.", "values": [{"quantity": "barrier", "definition": "The energy of saddle 1 less that of the surface before the step. It's the path's largest rise from a minimum to a later saddle.", "eV": {"r²SCAN+rVV10": 2.38, "CCSD(T) on a cluster": null, "HSE06-D3(BJ)": 2.42, "rev-vdW-DF2": 2.3, "RPBE": 2.28, "ωB97M-V on a cluster": null}, "agreement": "The slab's 3 methods with dispersion span 0.12 eV, or 5% of r²SCAN+rVV10's value.", "zero_point_term_to_add_eV": {"r²SCAN+rVV10": -0.14}}, {"quantity": "reverse barrier", "definition": "The energy of saddle 1 less that of the path's end. It's the largest such rise on the way back from the path's end.", "eV": {"r²SCAN+rVV10": 0.81, "CCSD(T) on a cluster": null, "HSE06-D3(BJ)": 0.83, "rev-vdW-DF2": 0.94, "RPBE": 0.91, "ωB97M-V on a cluster": null}, "agreement": "The slab's 3 methods with dispersion span 0.13 eV, or 16% of r²SCAN+rVV10's value.", "zero_point_term_to_add_eV": {"r²SCAN+rVV10": -0.02}}, {"quantity": "reaction energy", "definition": "The energy of the products apart less that of the surface before the step. It's negative where the step releases energy. The surface after was relaxed from this path's end, and may not be in its lowest form.", "eV": {"r²SCAN+rVV10": 1.61, "CCSD(T) on a cluster": 1.69, "HSE06-D3(BJ)": 1.68, "rev-vdW-DF2": 1.42, "RPBE": 1.34, "ωB97M-V on a cluster": 1.74}, "agreement": "The slab's 3 methods with dispersion agree on the sign, and span 0.26 eV, or 16% of r²SCAN+rVV10's value. RPBE, without dispersion, has the same sign as r²SCAN+rVV10.", "zero_point_term_to_add_eV": {"r²SCAN+rVV10": -0.16}}, {"quantity": "reaction energy to the lowest product found", "definition": "The same equation's energy, to the lowest product of a separate search over sites and conformers, which a learned potential proposed and DFT relaxed. No path to that product was calculated. This case's series take this value. Its route or site, before it relaxed: the group's H leaves with the other site's H. In it Si15 is bonded to Si27, P160, Si16 and Si31; P160 is bonded to H161, Si15 and Si11.", "eV": {"r²SCAN+rVV10": 1.53, "HSE06-D3(BJ)": 1.59, "rev-vdW-DF2": 1.35, "RPBE": 1.27}, "agreement": "The slab's 3 methods with dispersion agree on the sign, and span 0.24 eV, or 16% of r²SCAN+rVV10's value. RPBE, without dispersion, has the same sign as r²SCAN+rVV10."}, {"quantity": "reaction energy before anything leaves", "definition": "The energy of the path's end less that of the surface before the step.", "eV": {"r²SCAN+rVV10": 1.56, "CCSD(T) on a cluster": 1.62, "HSE06-D3(BJ)": 1.6, "rev-vdW-DF2": 1.35, "RPBE": 1.37, "ωB97M-V on a cluster": 1.67}, "agreement": "The slab's 3 methods with dispersion agree on the sign, and span 0.25 eV, or 16% of r²SCAN+rVV10's value. RPBE, without dispersion, has the same sign as r²SCAN+rVV10.", "zero_point_term_to_add_eV": {"r²SCAN+rVV10": -0.12}}, {"quantity": "desorption energy of what leaves", "definition": "The energy of the products apart less that of the path's end. It includes the surface's relaxation afterwards, and no barrier to it was searched for.", "eV": {"r²SCAN+rVV10": 0.05, "CCSD(T) on a cluster": 0.07, "HSE06-D3(BJ)": 0.08, "rev-vdW-DF2": 0.06, "RPBE": -0.03, "ωB97M-V on a cluster": 0.07}, "agreement": "The slab's 3 methods with dispersion agree on the sign, and span 0.03 eV.", "zero_point_term_to_add_eV": {"r²SCAN+rVV10": -0.03}}], "rate_constants": {"about": "log₁₀ of rates in s⁻¹ over one saddle at one site, by harmonic transition-state theory. Each takes its method's energies, and r²SCAN+rVV10's quantum vibrations of the atoms that the zero-point terms cover, with those under 50 cm⁻¹ raised to that. The spread is that of the methods with dispersion. It isn't the whole error, since tunnelling, other paths, anharmonic motion and the other atoms' entropy are left out. None is given where a barrier is too low for the theory, or from a molecule that the method binds by under 3kT. They haven't been checked against measurements, and aren't rates of growth or etching.", "tables": [{"of": "From the surface before the step over saddle 1.", "rates": [{"celsius": 400, "log10_per_second": {"r²SCAN+rVV10": -2.3, "HSE06-D3(BJ)": -2.6, "rev-vdW-DF2": -1.7, "RPBE": -1.6}, "spread_in_decades": 0.9}, {"celsius": 600, "log10_per_second": {"r²SCAN+rVV10": 1.8, "HSE06-D3(BJ)": 1.5, "rev-vdW-DF2": 2.2, "RPBE": 2.3}, "spread_in_decades": 0.7}, {"celsius": 800, "log10_per_second": {"r²SCAN+rVV10": 4.3, "HSE06-D3(BJ)": 4.1, "rev-vdW-DF2": 4.7, "RPBE": 4.8}, "spread_in_decades": 0.6}, {"celsius": 1000, "log10_per_second": {"r²SCAN+rVV10": 6.1, "HSE06-D3(BJ)": 5.9, "rev-vdW-DF2": 6.4, "RPBE": 6.5}, "spread_in_decades": 0.5}]}]}, "notes": ["Where two minima follow each other on the path, the saddle between them wasn't located. They can differ in conformation or in bonding.", "CCSD(T) on a cluster gave no energy for saddle 1 and saddle 2. A closed shell or a doublet on the cluster can't stand for the slab's spin.", "ωB97M-V on a cluster gave no energy for saddle 1 and saddle 2. A closed shell or a doublet on the cluster can't stand for the slab's spin."], "states": {"about": "All of these are r²SCAN+rVV10's, unless a key names another method. An atom's number is its place in the cell, and a bonded neighbour is any atom within about 1.3 times the sum of the covalent radii, which at a saddle can be a mere contact. Energies count from the surface before the step, with any arriving gas far away. An imaginary wavenumber is from DFT's curvature along a direction that the optimiser's model gave, so its size is a lower limit. Stiff vibrations are the harmonic ones above 1300 cm⁻¹, of the atoms around the reacting bonds alone. Bader's charges are left out where their basins were doubtful, and on a slab with covalent bonds between like atoms, where their signs can mislead. Löwdin's are on another scale, and are too positive by the electrons that their orbitals miss, as their mean shows. Atoms' moments are Hirshfeld's. A slab's gap and edges are those of the whole thin slab at its k-points, surface states and underside included, so they aren't the material's own. Those points omit Γ, so they can overstate even the slab's gap, and serve only to compare states. Where a molecule has no bound empty level, its LUMO is a state of its box. The dipole is the whole cell's, and is positive where its positive end is on top.", "in_order": [{"state": "the surface before the step", "is": "a minimum", "energy_eV": 0.0, "lengths_Å": {"H161–H159": 5.06, "P160–Si15": 4.46, "P160–H161": 1.42, "Si15–H159": 1.49}, "stiff_vibrations_per_cm": [2151, 2158, 2370, 2379], "bonded_neighbours_Å": {"Si15": "H159 1.49, Si31 2.36, Si27 2.36, Si16 2.41", "H159": "Si15 1.49", "P160": "H162 1.42, H161 1.42, Si11 2.27", "H161": "P160 1.42"}, "loewdin_charges_e": {"Si15": 0.14, "H159": -0.05, "P160": -0.01, "H161": 0.04, "mean of all atoms": 0.04}, "gap_eV": {"r²SCAN+rVV10": 1.97, "HSE06-D3(BJ)": 2.42}, "band_edges_from_the_vacuum_eV": {"r²SCAN+rVV10": {"highest_filled": -5.35, "lowest_empty": -3.38}, "HSE06-D3(BJ)": {"highest_filled": -5.6, "lowest_empty": -3.18}}, "dipole_e_Å": 0.23}, {"state": "the path's start", "is": "a minimum", "energy_eV": 0.01, "lengths_Å": {"H161–H159": 2.84, "P160–Si15": 4.61, "P160–H161": 1.42, "Si15–H159": 1.49}}, {"state": "saddle 1", "is": "a saddle", "energy_eV": 2.38, "lengths_Å": {"H161–H159": 0.76, "P160–Si15": 4.73, "P160–H161": 2.6, "Si15–H159": 2.67}, "angles_deg": {"P160–H161–H159": 145, "Si15–H159–H161": 133, "H161–P160–Si15": 41, "H159–Si15–P160": 41}, "imaginary_wavenumber_per_cm": 173, "stiff_vibrations_per_cm": [2160, 2337, 4049], "bonded_neighbours_Å": {"Si15": "Si27 2.33, Si31 2.33, Si16 2.39", "H159": "H161 0.76", "P160": "H162 1.43, Si11 2.24", "H161": "H159 0.76"}, "loewdin_charges_e": {"Si15": 0.04, "H159": 0.02, "P160": -0.04, "H161": 0.03, "mean of all atoms": 0.04}, "moments_muB": {"cell": 0.0, "P160": -0.68, "Si15": 0.52}, "gap_eV": {"r²SCAN+rVV10": 1.05, "HSE06-D3(BJ)": 1.42}, "dipole_e_Å": 0.07}, {"state": "intermediate 1", "is": "a minimum", "energy_eV": 2.34, "lengths_Å": {"H161–H159": 0.74, "P160–Si15": 4.35, "P160–H161": 3.7, "Si15–H159": 4.16}}, {"state": "intermediate 2", "is": "a minimum", "energy_eV": 2.32, "lengths_Å": {"H161–H159": 0.74, "P160–Si15": 4.36, "P160–H161": 5.47, "Si15–H159": 4.01}}, {"state": "saddle 2", "is": "a saddle", "energy_eV": 2.35, "lengths_Å": {"H161–H159": 0.74, "P160–Si15": 3.73, "P160–H161": 3.7, "Si15–H159": 4.09}, "angles_deg": {"P160–H161–H159": 148, "Si15–H159–H161": 65, "H161–P160–Si15": 62, "H159–Si15–P160": 67}, "imaginary_wavenumber_per_cm": 49, "stiff_vibrations_per_cm": [2161, 2329, 4406], "bonded_neighbours_Å": {"Si15": "Si27 2.34, Si31 2.36, Si16 2.40", "H159": "H161 0.74", "P160": "H162 1.43, Si11 2.25", "H161": "H159 0.74"}, "loewdin_charges_e": {"Si15": 0.03, "H159": 0.04, "P160": -0.04, "H161": 0.04, "mean of all atoms": 0.04}, "moments_muB": {"cell": 0.0, "P160": -0.69, "Si15": 0.53}, "gap_eV": {"r²SCAN+rVV10": 1.06, "HSE06-D3(BJ)": 1.45}, "dipole_e_Å": 0.08}, {"state": "the path's end", "is": "a minimum", "energy_eV": 1.56, "lengths_Å": {"H161–H159": 0.74, "P160–Si15": 2.4, "P160–H161": 3.45, "Si15–H159": 3.92}, "stiff_vibrations_per_cm": [2155, 2315, 4392], "bonded_neighbours_Å": {"Si15": "Si27 2.32, Si16 2.40, Si31 2.43, P160 2.40", "H159": "H161 0.74", "P160": "H162 1.43, Si15 2.40, Si11 2.40", "H161": "H159 0.74"}, "loewdin_charges_e": {"Si15": 0.11, "H159": 0.04, "P160": -0.07, "H161": 0.03, "mean of all atoms": 0.04}, "gap_eV": {"r²SCAN+rVV10": 1.73, "HSE06-D3(BJ)": 2.2}, "dipole_e_Å": 0.11}, {"state": "the surface after the step", "is": "a minimum", "lengths_Å": {"P160–Si15": 2.4}, "stiff_vibrations_per_cm": [2155, 2315], "bonded_neighbours_Å": {"Si15": "Si27 2.32, Si16 2.40, Si31 2.44, P160 2.40", "P160": "H162 1.43, Si15 2.40, Si11 2.40"}, "loewdin_charges_e": {"Si15": 0.11, "P160": -0.07, "mean of all atoms": 0.04}, "gap_eV": {"r²SCAN+rVV10": 1.73, "HSE06-D3(BJ)": 2.2}, "band_edges_from_the_vacuum_eV": {"r²SCAN+rVV10": {"highest_filled": -5.25, "lowest_empty": -3.52}, "HSE06-D3(BJ)": {"highest_filled": -5.5, "lowest_empty": -3.3}}, "dipole_e_Å": 0.11}, {"state": "the leaving gas", "is": "a molecule of H₂", "lengths_Å": {"H161–H159": 0.74}, "stiff_vibrations_per_cm": [4430], "bonded_neighbours_Å": {"H159": "H161 0.74", "H161": "H159 0.74"}, "loewdin_charges_e": {"H159": 0.04, "H161": 0.04, "mean of all atoms": 0.04}, "homo_lumo_gap_eV": {"r²SCAN+rVV10": 10.91, "HSE06-D3(BJ)": 11.49}}]}, "structures": {"about": "Positions in Å of the reacting groups and the atoms that hold them, with the vacuum along +z. The slab is periodic in its plane, so two bonded atoms may be printed a cell apart. The minima and saddles are r²SCAN+rVV10's.", "the path's start": "Si11 8.39 7.69 14.99; Si15 8.40 11.53 14.98; Si16 10.81 11.53 14.99; Si27 7.80 9.61 13.76; Si31 7.80 13.45 13.77; H159 7.86 11.53 16.38; P160 7.61 7.51 17.11; H161 7.78 8.89 17.42; H162 6.25 7.69 16.73", "saddle 1": "Si11 8.40 7.67 15.01; Si15 8.43 11.54 14.89; Si16 10.82 11.53 14.98; Si27 7.78 9.60 13.77; Si31 7.78 13.48 13.76; H159 7.46 10.68 17.22; P160 7.61 7.43 17.09; H161 7.40 9.99 17.53; H162 6.26 7.44 16.62", "saddle 2": "Si11 8.41 7.74 14.97; Si15 8.41 11.48 14.94; Si16 10.81 11.52 14.99; Si27 7.81 9.60 13.67; Si31 7.78 13.44 13.80; H159 5.95 12.28 18.11; P160 7.64 8.44 16.96; H161 6.40 11.70 18.21; H162 6.29 8.50 16.48", "the path's end": "Si11 8.41 7.98 14.95; Si15 8.41 11.24 14.94; Si16 10.80 11.46 14.96; Si27 7.88 9.61 13.38; Si31 7.76 13.35 13.92; H159 5.88 13.22 17.20; P160 7.81 9.62 16.60; H161 6.34 12.65 17.34; H162 6.44 9.62 16.20"}, "run_times": ["relaxations with the learned potential PET-MAD and D3(BJ) (162 atoms): 59 s on 8 vCPUs (AMD EPYC).", "search for the step's paths with the learned potential PET-MAD and D3(BJ) (162 atoms): 3,937 s on 16 vCPUs (AMD EPYC).", "r²SCAN+rVV10 relaxation in our DFT code, with the learned potential PET-MAD choosing the steps, 4 runs (160 to 162 atoms): 66 to 366 s each on 16 vCPUs (AMD EPYC, Intel Xeon).", "r²SCAN+rVV10 single point in our DFT code, with a search for lower electronic states, 12 runs (160 to 162 atoms): 81 to 387 s each on 16 vCPUs (AMD EPYC, AMD EPYC 9755, Intel Xeon).", "r²SCAN+rVV10 search for saddles and their ends in our DFT code, with the learned potential PET-MAD choosing the steps (162 atoms): 9,306 s on 16 vCPUs (AMD EPYC).", "search for the lowest product with the learned potential PET-MAD and D3(BJ) (162 atoms): 325 s on 16 vCPUs (AMD EPYC).", "r²SCAN+rVV10 relaxation of a molecule in our DFT code, with the learned potential PET-MAD choosing the steps (2 atoms): 15 s on 8 vCPUs (Intel Xeon).", "r²SCAN+rVV10 single point of a molecule in our DFT code, with a search for lower electronic states (2 atoms): 39 s on 8 vCPUs (Intel Xeon).", "rev-vdW-DF2 single point in our DFT code, with a search for lower electronic states, 2 runs (160 to 162 atoms): 133 to 146 s each on 16 vCPUs (AMD EPYC, AMD EPYC 9755).", "RPBE single point in our DFT code, with a search for lower electronic states, 2 runs (160 to 162 atoms): 136 s each on 16 vCPUs (AMD EPYC 9755, Intel Xeon).", "HSE06-D3(BJ) single point in our DFT code, with a search for lower electronic states (160 atoms): 33 s on one H100.", "ωB97M-V single point in our DFT code, with a search for lower electronic states (160 atoms): 66 s on one H100.", "rev-vdW-DF2 single point of a molecule in our DFT code, with a search for lower electronic states (2 atoms): 9 s on 8 vCPUs (AMD EPYC).", "RPBE single point of a molecule in our DFT code, with a search for lower electronic states (2 atoms): 7 s on 8 vCPUs (Intel Xeon).", "HSE06-D3(BJ) single point of a molecule in our DFT code, with a search for lower electronic states (2 atoms): 10 s on 8 vCPUs (AMD EPYC).", "HSE06-D3(BJ) single point in our DFT code, with a search for lower electronic states (162 atoms): 25 s on one H200.", "rev-vdW-DF2 single points on 4 structures in our DFT code, with a search for lower electronic states (162 atoms): 1,077 s on 16 vCPUs (AMD EPYC).", "RPBE single points on 4 structures in our DFT code, with a search for lower electronic states (162 atoms): 448 s on 16 vCPUs (AMD EPYC).", "HSE06-D3(BJ) single points on 4 structures in our DFT code, with a search for lower electronic states (162 atoms): 73 s on one H200.", "r²SCAN+rVV10 force constants by finite differences in our DFT code, 5 runs (160 to 162 atoms): 1,072 to 5,559 s each on 16 vCPUs (AMD EPYC, Intel Xeon).", "r²SCAN+rVV10 force constants by finite differences in our DFT code (2 atoms): 37 s on 8 vCPUs (Intel Xeon).", "single points of a molecule or a capped cluster in HSE06-D3(BJ), ωB97M-V, r²SCAN+rVV10, in a triple-zeta basis, in our DFT code, 4 runs (2 to 19 atoms): 5 to 46 s each on 8 vCPUs (AMD EPYC, Intel Xeon).", "CCSD(T) of a molecule or a capped cluster in a triple-zeta basis, with MP2 in a quadruple-zeta one, in our DFT code, 3 runs (17 to 19 atoms): 53 to 69 s each on 16 vCPUs (AMD EPYC, Intel Xeon).", "CCSD(T) of a molecule or a capped cluster in a triple-zeta basis, with MP2 in a quadruple-zeta one, in our DFT code (2 atoms): 5 s on 8 vCPUs (AMD EPYC)."]}